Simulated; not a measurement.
{"formula": "CuTa2O6", "space_group": "Imm2", "property": "lattice thermal conductivity", "of": {"temperature_K": 300}, "method": {"name": "harmonic phonons by finite displacements in r²SCAN", "program": "Our DFT code for the forces and phonopy 4.13 for the interpolation, with our own scripts for the force constants and sums", "known_error": "In our tests of r²SCAN, 11 of 136 crystals with a measured structure had an imaginary mode, and in 7 crystals whose lowest mode was at 20i to 73i cm⁻¹, VASP's lay within 9 cm⁻¹ of it."}, "notes": ["The modes are counted in a larger cell than the crystal's primitive one, and each wave holds several of the crystal's own. So Γ, the zone's boundary and a wave that doubles the cell are here the larger cell's, and no frequency counts as the crystal's value at one of those.", "The values leave out spin–orbit coupling.", "The remaining notes are on the crystal's structure and ground state.", "r²SCAN can choose the wrong magnetic order, or give one to a crystal that really has none."], "caution": "Some of these results are doubtful; see the notes after them.", "structure": {"cell": {"a": 5.654, "b": 7.418, "c": 5.178}, "sites": [["Cu", "2a", 0, 0, 0], ["Ta", "4d", 0, 0.2534, 0.4224], ["O", "2a", 0, 0, 0.5693], ["O", "2b", 0, 0.5, 0.3099], ["O", "8e", 0.2247, 0.1853, 0.1301]], "relaxed_in": "r²SCAN", "starting_structure": "a calculated one from the Materials Project"}, "values": {"conductivity_W_per_m_K": null}, "ground_state": {"method": "r²SCAN", "program": "our DFT code", "energy_above_hull_meV_per_atom": 69, "magnetic_order": "antiferromagnetic"}, "notes_on_the_results": {"notes": ["No conductivity was calculated, since the Boltzmann equation needs every phonon to be real.", "There are imaginary modes at 2 of the 8 wavevectors that were calculated. The lowest calculated mode is 22i cm⁻¹ at Γ. It has 99% of its kinetic energy on Ta. Ta moves furthest. So the crystal would probably distort at 0 K, unless zero-point motion prevents it. Heat can make such a structure stable, which harmonic phonons can't show.", "The remaining notes are on the crystal's structure and ground state.", "Another structure of this formula, one from OQMD in space group Pmmm, lies 67 meV per atom below the crystal.", "Another structure of this formula, one from the Materials Project in space group P4_2/mnm, lies 29 meV per atom below the crystal.", "Without a U, the gap in r²SCAN of a compound with moments on an open d shell can be several times too narrow."]}, "run_times": {"this_property": ["Our DFT code, r²SCAN single point, 130 runs (spin-polarised): from 17 s (36 atoms, 4×4×4 k-mesh) to 2.8 min (72 atoms, 32 k-points) on 16 vCPUs, summing to 2.8 h.", "Our DFT code, PBEsol+U single point, 2 runs (36 atoms, 3×3×3 k-mesh, spin-polarised): 34 to 40 s each on 4 vCPUs (Intel Xeon).", "Our DFT code, PBEsol+U single point (36 atoms, 96 k-points, spin-polarised): 41 s on 16 vCPUs (Intel Xeon).", "Our DFT code, PBEsol+U search for the lowest filling of the orbitals (36 atoms, 9 k-points, spin-polarised, light settings): 69 s on 4 vCPUs (Intel Xeon).", "Our DFT code, PBEsol+U relaxation (36 atoms, 3×3×3 k-mesh, spin-polarised, 6 steps): 39 s on 16 vCPUs (Intel Xeon).", "Our DFT code, PBEsol+U single point with band energies, 2 runs (36 atoms, 96 k-points, spin-polarised): 18 s (bands at 14 k-points) and 57 s (bands at 32 k-points) on 16 vCPUs.", "Our DFT code, PBEsol+U DFPT permittivity and Born charges with their ground state (36 atoms, 4×4×4 k-mesh, further k-points of its own for the field's response, spin-polarised): 3.0 min on 16 vCPUs (Intel Xeon).", "phonopy, phonon spectrum and thermal properties from given force constants (18 atoms): 8 s on 4 vCPUs (Intel Xeon).", "phonopy, phonon density of states from given force constants (18 atoms): 3 s on 4 vCPUs (Intel Xeon).", "Together these used 47 vCPU-hours."]}}